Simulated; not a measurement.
{"formula": "BaSi7N10", "space_group": "Pc", "property": "refractive index and optical absorption", "method": {"name": "r²SCAN by independent particles, moved to HSE06's gap, without excitons, local fields, phonons or spin–orbit coupling", "program": "dft", "known_error": "In our tests on 54 crystals with direct gaps over 1.2 eV, it missed the refractive index measured below the gap by 3% on average, while Abbe numbers were about a quarter too high, and absorption near the edge was often only half the measured."}, "notes": ["The remaining notes are on the crystal's structure and ground state.", "The gap in r²SCAN is typically 20 to 30% too narrow, by our tests."], "structure": {"cell": {"a": 6.872, "b": 6.718, "c": 9.626, "beta": 106.22}, "sites": [["Ba", "2a", 0.0003, 0.0946, 0.0009], ["Si", "2a", 0.1103, 0.3759, 0.3648], ["Si", "2a", 0.2932, 0.3654, 0.6798], ["Si", "2a", 0.4202, 0.0269, 0.3442], ["Si", "2a", 0.476, 0.3713, 0.9851], ["Si", "2a", 0.603, 0.0276, 0.6563], ["Si", "2a", 0.6635, 0.3814, 0.2888], ["Si", "2a", 0.8508, 0.3939, 0.5996], ["N", "2a", 0.0718, 0.3884, 0.5407], ["N", "2a", 0.2154, 0.159, 0.3417], ["N", "2a", 0.2559, 0.4156, 0.8487], ["N", "2a", 0.3914, 0.1325, 0.6964], ["N", "2a", 0.4615, 0.4628, 0.1487], ["N", "2a", 0.5138, 0.1171, 0.0003], ["N", "2a", 0.6379, 0.1307, 0.3071], ["N", "2a", 0.6744, 0.4997, 0.9486], ["N", "2a", 0.801, 0.1677, 0.6546], ["N", "2a", 0.881, 0.4223, 0.2352]], "relaxed_in": "r²SCAN", "starting_structure": "a calculated one from the Materials Project"}, "values": {"refractive_index_at_long_wavelengths": 1.97, "electronic_permittivity": 3.89, "refractive_index_at_589_nm": 2.0, "refractive_index_at_589_nm_by_polarisation": {"nearly perpendicular to the ab plane": 2.0, "along b": 2.0, "at 8° from a": 2.01}, "birefringence_at_long_wavelengths": 0.015, "birefringence_at_589_nm": 0.016, "abbe_number": 45, "onset_of_direct_absorption_at_1_per_μm_eV": 5.86, "onset_above_band_gap_eV": 0.58, "onset_of_direct_absorption_at_10_per_μm_eV": 6.09, "direct_absorption_at_589_nm_per_μm": 0, "efficiency_of_an_ideal_solar_cell_0.5_μm_thick_by_direct_absorption_percent": 0.0}, "ground_state": {"method": "r²SCAN", "program": "dft", "energy_above_hull_meV_per_atom": 0, "magnetic_order": "none"}, "notes_on_the_results": {"notes": ["Every transition is moved up by 0.80 eV, which makes the least direct gap 5.50 eV, as in HSE06. The band gap in HSE06 is 5.27 eV, and without phonons nothing is absorbed between the two.", "The transition across r²SCAN's least direct gap, at Γ, is forbidden or nearly so: its Kane energy 2|p|²/m is under 0.01 eV. The first transition at that point whose mean Kane energy is 1 eV or more lies 1.01 eV higher.", "Direct absorption that is under 1 per μm, but can still matter in a thick piece, begins at the least direct gap of 5.50 eV.", "Some polarisation reaches 1 per μm at 5.69 eV, and at 6.03 eV all of them do, a spread of 0.33 eV. The first polarisation lies along b and the last at 14° from c, 90° apart.", "Up to 12 eV, the mean ε₂, smoothed, has peaks of 4.3 at 8.5 eV and 5.4 at 10.9 eV.", "The onsets share the error of HSE06's gap. In our tests on crystals other than halides to which it gave 4 to 6 eV, HSE06 missed 14 measured band gaps by 0.4 eV on average, nearly always too narrow, and 28 edges of absorption by as much, either way."]}, "run_times": {"this_property": ["HSE06 single point with band energies (36 atoms, 12 k-points, bands at 1 k-point): 85 s on 16 vCPUs (AMD EPYC).", "r²SCAN single point with independent-particle optics, 2 runs (36 atoms, 48 k-points): 24 s (1 k-point for the optics, 73 empty bands) and 5.4 min (107 empty bands) on 16 vCPUs (AMD EPYC).", "Together these used 1.9 vCPU-hours."]}}